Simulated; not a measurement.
{"formula": "Mg2SnS4", "space_group": "Pnma", "property": "phonon spectrum", "method": {"name": "harmonic phonons by finite displacements in r²SCAN", "program": "The DFT code for the forces and phonopy 4.13 for the interpolation, with our own scripts for the force constants and sums", "known_error": "In our tests of r²SCAN on insulators without moments, the highest optical frequency at Γ, without any longitudinal shift, was typically 1.3% from the measured one (91 crystals) and the entropy at 298 K 1.2% (62), with nine in ten within about 6 and 4%, but one soft polar mode was 30% too low."}, "notes": ["The force constants are from frozen waves at 8 distinct wavevectors, on a superlattice that is at least 12 Å across.", "The LO–TO splitting is from Born charges and ε∞ found by perturbation theory with r²SCAN.", "The optical frequencies at Γ are without the shift of the longitudinal modes.", "The sums over the modes are given whether or not the crystal survives to each temperature, and leave out anharmonicity and thermal expansion.", "An instability between the calculated wavevectors could be missed, as could a weak one to a uniform strain.", "The Debye temperature is that of a Debye spectrum with the same mean frequency, and can lie far from the usual one, which rests on the sound waves.", "The dispersion's lines are in the reciprocal axes of the conventional cell, and run from Γ up to the wave that doubles the primitive cell. A point with * is interpolated, which is least sure for the lowest branches, and can make a real mode imaginary. At ζ = 0 the longitudinal modes have their shift for that direction.", "Wavevectors q are in the reciprocal axes of the conventional cell.", "The values leave out spin–orbit coupling.", "The remaining notes are on the crystal's structure and ground state.", "The gap in r²SCAN is typically 20 to 30% too narrow, by our tests."], "values": {"has_imaginary_modes": false, "highest_frequency_cm-1": 421, "optical_frequencies_at_gamma_cm-1": [51, 61, 72, 76, 76, 80, 85, 87, 93, 94, 105, 109, 115, 117, 126, 132, 134, 140, 142, 146, 149, 152, 152, 156, 159, 164, 166, 168, 173, 178, 183, 183, 185, 186, 196, 198, 202, 209, 211, 215, 228, 230, 230, 231, 232, 241, 241, 244, 244, 245, 245, 247, 249, 256, 262, 262, 272, 275, 281, 300, 305, 306, 307, 312, 313, 344, 347, 348, 349, 354, 356, 360, 361, 362, 368, 371, 393, 395, 396, 397, 398], "highest_longitudinal_frequency_at_gamma_cm-1": 421, "frequencies_at_zone_boundary_cm-1": {"q = (1/2, 0, 0)": [34, 34, 35, 35, 60, 60, 75, 75, 81, 81, 93, 93, 101, 101, 119, 119, 119, 119, 121, 121, 143, 143, 145, 145, 150, 150, 162, 162, 165, 165, 172, 172, 178, 178, 181, 181, 197, 197, 213, 213, 216, 216, 216, 216, 224, 224, 230, 230, 242, 242, 243, 243, 247, 247, 249, 249, 261, 261, 272, 272, 288, 288, 299, 299, 306, 306, 321, 321, 346, 346, 348, 348, 357, 357, 358, 358, 368, 368, 395, 395, 396, 396, 400, 400], "q = (0, 1/2, 0)": [59, 59, 60, 60, 70, 70, 73, 73, 87, 87, 90, 90, 105, 105, 107, 107, 134, 134, 138, 138, 146, 146, 159, 159, 163, 163, 163, 163, 168, 168, 168, 168, 185, 185, 191, 191, 194, 194, 198, 198, 206, 206, 220, 220, 228, 228, 229, 229, 231, 231, 238, 238, 241, 241, 251, 251, 259, 259, 261, 261, 281, 281, 286, 286, 313, 313, 319, 319, 348, 348, 349, 349, 357, 357, 366, 366, 380, 380, 388, 388, 395, 395, 396, 396], "q = (0, 0, 1/2)": [60, 60, 63, 63, 70, 70, 77, 77, 83, 83, 95, 95, 106, 106, 109, 109, 113, 113, 132, 132, 150, 150, 152, 152, 157, 157, 163, 163, 165, 165, 172, 172, 178, 178, 181, 181, 190, 190, 196, 196, 204, 204, 216, 216, 224, 224, 227, 227, 228, 228, 243, 243, 248, 248, 248, 248, 259, 259, 266, 266, 287, 287, 305, 305, 311, 311, 321, 321, 350, 350, 352, 352, 355, 355, 363, 363, 368, 368, 372, 372, 393, 393, 405, 405], "q = (1/2, 1/2, 0)": [61, 61, 61, 61, 67, 67, 67, 67, 87, 87, 87, 87, 106, 106, 106, 106, 141, 141, 141, 141, 154, 154, 154, 154, 159, 159, 159, 159, 167, 167, 167, 167, 187, 187, 187, 187, 197, 197, 197, 197, 216, 216, 216, 216, 227, 227, 227, 227, 232, 232, 232, 232, 252, 252, 252, 252, 255, 255, 255, 255, 284, 284, 284, 284, 316, 316, 316, 316, 348, 348, 348, 348, 360, 360, 360, 360, 386, 386, 386, 386, 396, 396, 396, 396], "q = (1/2, 0, 1/2)": [62, 62, 70, 70, 72, 72, 74, 74, 84, 84, 95, 95, 104, 104, 107, 107, 115, 115, 139, 139, 145, 145, 146, 146, 158, 158, 161, 161, 172, 172, 173, 173, 175, 175, 178, 178, 188, 188, 198, 198, 208, 208, 214, 214, 226, 226, 226, 226, 227, 227, 244, 244, 247, 247, 248, 248, 259, 259, 268, 268, 290, 290, 302, 302, 311, 311, 321, 321, 350, 350, 352, 352, 355, 355, 363, 363, 368, 368, 372, 372, 396, 396, 402, 402], "q = (0, 1/2, 1/2)": [70, 70, 76, 76, 80, 80, 85, 85, 102, 102, 104, 104, 106, 106, 112, 112, 122, 122, 124, 124, 131, 131, 139, 139, 156, 156, 163, 163, 166, 166, 181, 181, 181, 181, 189, 189, 195, 195, 204, 204, 210, 210, 215, 215, 222, 222, 222, 222, 237, 237, 239, 239, 242, 242, 253, 253, 254, 254, 262, 262, 275, 275, 291, 291, 318, 318, 319, 319, 350, 350, 356, 356, 361, 361, 364, 364, 368, 368, 373, 373, 392, 392, 396, 396], "q = (1/2, 1/2, 1/2)": [70, 70, 70, 70, 83, 83, 83, 83, 103, 103, 103, 103, 112, 112, 112, 112, 120, 120, 120, 120, 138, 138, 138, 138, 158, 158, 158, 158, 172, 172, 172, 172, 182, 182, 182, 182, 203, 203, 203, 203, 216, 216, 216, 216, 220, 220, 220, 220, 239, 239, 239, 239, 245, 245, 245, 245, 256, 256, 256, 256, 286, 286, 286, 286, 319, 319, 319, 319, 353, 353, 353, 353, 363, 363, 363, 363, 370, 370, 370, 370, 394, 394, 394, 394]}, "dispersion_cm-1": {"(ζ, 0, 0)": {"ζ = 0": [0, 0, 0, 51, 61, 72, 76, 76, 80, 85, 87, 93, 94, 105, 109, 115, 117, 126, 132, 134, 140, 142, 146, 149, 152, 152, 156, 159, 164, 166, 168, 173, 178, 183, 183, 185, 186, 198, 198, 209, 211, 215, 216, 228, 230, 230, 231, 232, 241, 243, 244, 244, 245, 245, 247, 249, 260, 262, 262, 275, 281, 288, 304, 306, 307, 312, 313, 325, 344, 347, 347, 349, 354, 356, 360, 361, 368, 369, 393, 395, 396, 397, 398, 402], "ζ = 1/4*": [18, 18, 33, 46, 51, 74, 76, 76, 79, 84, 93, 93, 94, 105, 111, 117, 117, 125, 128, 129, 141, 143, 145, 146, 149, 154, 160, 160, 165, 166, 167, 175, 178, 179, 182, 183, 190, 199, 204, 210, 212, 215, 217, 225, 227, 229, 229, 230, 241, 242, 243, 244, 245, 247, 249, 249, 261, 261, 266, 274, 283, 290, 300, 306, 306, 307, 318, 324, 345, 347, 347, 349, 355, 357, 360, 360, 368, 368, 394, 395, 396, 397, 399, 402], "ζ = 1/2": [34, 34, 35, 35, 60, 60, 75, 75, 81, 81, 93, 93, 101, 101, 119, 119, 119, 119, 121, 121, 143, 143, 145, 145, 150, 150, 162, 162, 165, 165, 172, 172, 178, 178, 181, 181, 197, 197, 213, 213, 216, 216, 216, 216, 224, 224, 230, 230, 242, 242, 243, 243, 247, 247, 249, 249, 261, 261, 272, 272, 288, 288, 299, 299, 306, 306, 321, 321, 346, 346, 348, 348, 357, 357, 358, 358, 368, 368, 395, 395, 396, 396, 400, 400]}, "(0, ζ, 0)": {"ζ = 0": [0, 0, 0, 51, 61, 72, 76, 76, 80, 85, 87, 93, 95, 105, 109, 115, 117, 128, 134, 137, 140, 142, 146, 149, 152, 152, 156, 159, 164, 166, 173, 173, 178, 183, 183, 185, 186, 196, 201, 202, 209, 211, 215, 228, 230, 230, 232, 241, 241, 244, 244, 244, 245, 247, 249, 254, 256, 262, 262, 272, 275, 281, 300, 305, 307, 312, 313, 328, 344, 347, 347, 354, 356, 360, 361, 362, 368, 371, 393, 395, 396, 397, 397, 398], "ζ = 1/4*": [29, 31, 54, 60, 64, 73, 74, 80, 84, 84, 90, 91, 101, 109, 111, 111, 118, 121, 136, 138, 145, 145, 148, 150, 152, 159, 161, 164, 167, 167, 173, 180, 180, 185, 186, 187, 190, 191, 199, 204, 210, 210, 215, 219, 220, 229, 234, 238, 240, 240, 242, 242, 243, 244, 249, 252, 253, 260, 260, 271, 276, 283, 294, 295, 308, 312, 314, 326, 345, 348, 349, 352, 355, 360, 362, 368, 368, 378, 390, 395, 395, 395, 396, 397], "ζ = 1/2": [59, 59, 60, 60, 70, 70, 73, 73, 87, 87, 90, 90, 105, 105, 107, 107, 134, 134, 138, 138, 146, 146, 159, 159, 163, 163, 163, 163, 168, 168, 168, 168, 185, 185, 191, 191, 194, 194, 198, 198, 206, 206, 220, 220, 228, 228, 229, 229, 231, 231, 238, 238, 241, 241, 251, 251, 259, 259, 261, 261, 281, 281, 286, 286, 313, 313, 319, 319, 348, 348, 349, 349, 357, 357, 366, 366, 380, 380, 388, 388, 395, 395, 396, 396]}, "(0, 0, ζ)": {"ζ = 0": [0, 0, 0, 51, 61, 72, 76, 76, 80, 85, 87, 93, 94, 105, 109, 115, 117, 126, 132, 134, 140, 143, 146, 149, 152, 152, 156, 159, 164, 166, 168, 173, 178, 183, 183, 185, 186, 196, 198, 202, 210, 211, 215, 228, 230, 230, 231, 232, 241, 244, 244, 245, 245, 247, 249, 254, 256, 262, 272, 274, 275, 300, 305, 306, 307, 312, 313, 324, 344, 347, 347, 349, 354, 356, 360, 361, 362, 371, 375, 393, 395, 397, 398, 421], "ζ = 1/4*": [35, 38, 59, 70, 71, 71, 73, 77, 82, 89, 90, 93, 96, 96, 108, 114, 115, 124, 125, 139, 141, 142, 147, 149, 151, 152, 156, 163, 164, 165, 172, 173, 177, 180, 181, 183, 184, 201, 203, 205, 208, 211, 212, 218, 219, 227, 229, 230, 239, 241, 243, 243, 248, 248, 252, 255, 256, 262, 266, 269, 275, 296, 299, 308, 309, 314, 316, 323, 346, 348, 350, 351, 354, 359, 360, 362, 367, 370, 370, 382, 394, 396, 401, 416], "ζ = 1/2": [60, 60, 63, 63, 70, 70, 77, 77, 83, 83, 95, 95, 106, 106, 109, 109, 113, 113, 132, 132, 150, 150, 152, 152, 157, 157, 163, 163, 165, 165, 172, 172, 178, 178, 181, 181, 190, 190, 196, 196, 204, 204, 216, 216, 224, 224, 227, 227, 228, 228, 243, 243, 248, 248, 248, 248, 259, 259, 266, 266, 287, 287, 305, 305, 311, 311, 321, 321, 350, 350, 352, 352, 355, 355, 363, 363, 368, 368, 372, 372, 393, 393, 405, 405]}}, "density_of_states": {"bin_width_cm-1": 25, "percent_of_modes": [0, 1, 6, 7, 7, 7, 10, 8, 8, 11, 6, 4, 5, 2, 10, 5, 1]}, "mean_frequency_cm-1": 218, "mean_frequency_by_element_cm-1": {"Mg": 213, "Sn": 151, "S": 238}, "debye_temperature_of_the_mean_frequency_K": 419, "widest_gap_cm-1": 16, "branch_groups": [{"branches": 68, "range_cm-1": [0, 328], "kinetic_energy_percent": {"S": 52, "Mg": 34, "Sn": 14}}, {"branches": 16, "range_cm-1": [344, 421], "kinetic_energy_percent": {"S": 81, "Sn": 14}}], "zero_point_energy_meV_per_atom": 40.6, "vibrational_free_energy_meV_per_atom": {"50 K": 40, "100 K": 38, "200 K": 23, "298 K": -1, "600 K": -118, "1000 K": -331}, "vibrational_entropy_J_per_K_mol_atoms": {"50 K": 2.3, "100 K": 8.2, "200 K": 19.6, "298 K": 28.1, "600 K": 44.6, "1000 K": 57.1}, "isochoric_heat_capacity_J_per_K_mol_atoms": {"50 K": 4.9, "100 K": 12.5, "200 K": 20.0, "298 K": 22.4, "600 K": 24.3, "1000 K": 24.7}, "isochoric_specific_heat_at_298_K_J_per_g_K": 0.531, "mean_on_site_force_constant_N_per_m": {"Mg": 73, "Sn": 254, "S": 125}, "rms_displacement_along_one_axis_at_298_K_Å": {"Mg": 0.111, "Sn": 0.093, "S": 0.098}, "rms_displacement_along_one_axis_at_0_K_Å": {"Mg": 0.062, "Sn": 0.038, "S": 0.053}, "rms_displacement_by_axis_at_298_K_Å": {"Mg": {"a": 0.113, "b": 0.114, "c": 0.107}, "Sn": {"a": 0.099, "b": 0.099, "c": 0.079}, "S": {"a": 0.1, "b": 0.102, "c": 0.093}}}, "measured": ["Measured: highest zone-centre phonon 400 cm⁻¹ (Raman)."], "structure": {"cell": {"a": 13.011, "b": 7.541, "c": 6.242}, "sites": [["Mg", "4a", 0, 0, 0], ["Mg", "4c", 0.2306, 0.25, 0.4987], ["Sn", "4c", 0.41, 0.25, 0.9247], ["S", "4c", 0.0752, 0.25, 0.7511], ["S", "4c", 0.4078, 0.25, 0.3036], ["S", "8d", 0.1683, 0.5041, 0.2428]], "relaxed_in": "r²SCAN", "starting_structure": "a calculated one from the Materials Project"}, "ground_state": {"method": "r²SCAN", "program": "dft", "energy_above_hull_meV_per_atom": 10, "magnetic_order": "none"}, "notes_on_the_results": {"notes": ["The zone's boundary is listed only where a wave doubles the cell. The softest mode there has 45% of its kinetic energy on Sn, 40% on S and 15% on Mg, and moves the atoms mostly along b."]}, "run_times": {"this_property": ["r²SCAN single point (28 atoms, 32 k-points): 41 s on 4 vCPUs (AMD EPYC).", "r²SCAN single point, 114 runs: from 14 s (28 atoms, 32 k-points) to 46 s (56 atoms, 16 k-points) on 16 vCPUs, summing to 55 min.", "r²SCAN DFPT permittivity and Born charges with their ground state (28 atoms, 24 k-points, further k-points of its own for the field's response): 74 s on 16 vCPUs (AMD EPYC).", "phonopy, phonon spectrum and thermal properties from given force constants (28 atoms): 9 s on 4 vCPUs (Intel Xeon).", "phonopy, phonon density of states from given force constants (28 atoms): 2 s on 4 vCPUs (Intel Xeon).", "phonopy, phonon dispersion from given force constants (28 atoms): 2 s on 4 vCPUs (Intel Xeon).", "Together these used 15 vCPU-hours."]}}